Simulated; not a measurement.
{"formula": "LiVOsGe", "space_group": "F-43m", "property": "refractive index and optical absorption", "method": {"name": "r²SCAN by independent particles, moved to HSE06's gap, without excitons, local fields, phonons or spin–orbit coupling", "program": "dft", "known_error": "In our tests on 54 crystals with direct gaps over 1.2 eV, it missed the refractive index measured below the gap by 3% on average, while Abbe numbers were about a quarter too high, and absorption near the edge was often only half the measured."}, "notes": ["If p, d or f levels of Os form a band edge, spin–orbit coupling mixes them, which can brighten a weak or forbidden transition, though not one that parity forbids.", "The onsets share the error of HSE06's gap. In our tests on 13 compounds of Ru, Rh or Os without moments, to which it gave under 2.3 eV, HSE06's gap was always wider than the measured one, by 0.35 eV on average.", "Coordinates of k are in the reciprocal axes of the conventional cell.", "The remaining notes are on the crystal's structure and ground state.", "In an intermetallic compound, boride, carbide or silicide of a transition metal, the gap in r²SCAN can be too wide as well as too narrow."], "caution": "Some of these results are doubtful; see the notes after them.", "values": {"refractive_index_at_long_wavelengths": 5.03, "electronic_permittivity": 25.3, "refractive_index_at_589_nm": 5.3, "abbe_number": null, "onset_of_direct_absorption_at_1_per_μm_eV": 1.51, "onset_above_band_gap_eV": 0.67, "onset_of_direct_absorption_at_10_per_μm_eV": 1.53, "direct_absorption_at_589_nm_per_μm": 87, "efficiency_of_an_ideal_solar_cell_0.5_μm_thick_by_direct_absorption_percent": 14.3}, "structure": {"cell": {"a": 5.934}, "sites": [["Li", "4a", 0, 0, 0], ["V", "4c", 0.25, 0.25, 0.25], ["Os", "4b", 0.5, 0.5, 0.5], ["Ge", "4d", 0.75, 0.75, 0.75]], "relaxed_in": "r²SCAN", "starting_structure": "a calculated one from the Open Quantum Materials Database"}, "ground_state": {"method": "r²SCAN", "program": "dft", "energy_above_hull_meV_per_atom": 0, "magnetic_order": "none"}, "notes_on_the_results": {"notes": ["Every transition is moved up by 0.41 eV, which makes the least direct gap 1.51 eV, as in HSE06. The band gap in HSE06 is 0.84 eV, and without phonons nothing is absorbed between the two.", "The transition across r²SCAN's least direct gap, at a point near k = (0.8, 0.47, 0), is weak: its Kane energy 2|p|²/m is 0.90 eV, as a mean over polarisations. No transition at that point up to 3.0 eV higher has a mean Kane energy of 1 eV. But absorption is strong just above that gap, so the transition across the least direct gap doesn't describe the edge.", "Up to 9 eV, the mean ε₂, smoothed by 0.1 eV, has peaks of 45 at 1.8 eV, 23 at 4.3 eV, 7.7 at 6.9 eV and 12 at 7.6 eV.", "Light of 589 nm lies above the direct gap, so the index there is the real part of a complex one, which we haven't tested and which can change fast with the wavelength. The index doesn't rise from 656 nm to 486, where it is 5.98 and 3.41, so it has no Abbe number.", "Sunlight (AM1.5G) offers 52.4 mA/cm² above the band gap of 0.84 eV, of which a film 500 nm thick on a mirror, with no reflection at its front, absorbs 28.7 by direct transitions. With only the radiative loss of a perfect absorber with that gap, a film's efficiency would be 14.3%. With so indirect a gap a real film also absorbs with a phonon's help, as silicon does, and could be far more efficient.", "Spin–orbit coupling, which is left out, narrows the least direct gap by 0.27 eV, and may move the onsets by as much. A solar cell's efficiency could be far from this one."]}, "run_times": {"this_property": ["HSE06 single point with band energies (4 atoms, 7×7×7 k-mesh, bands at 6 k-points): 32 s on 16 vCPUs (Intel Xeon).", "r²SCAN single point with independent-particle optics (4 atoms, 9×9×9 k-mesh, 46 bands, k·p interpolation between the k-points): 19 s on 4 vCPUs (Intel Xeon).", "r²SCAN single point with independent-particle optics (4 atoms, 9×9×9 k-mesh, 1 k-point for the optics, 16 empty bands): 9 s on 4 vCPUs (Intel Xeon).", "Together these used 10 vCPU-minutes."]}}